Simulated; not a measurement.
{"material": "Ru on Ga₂AsP(001)", "family": "semiconductors under one contact", "design": {"semiconductor": "Ga2AsP", "face": "(001)", "contact": "Ru"}, "name": "Ru on Ga₂AsP(001)", "semiconductor": "Ga2AsP", "semiconductor_face": "(001)", "contact": "Ru", "contact_structure": "hcp", "contact_space_group": "P6_3/mmc", "spin": "none, so any magnetic order is left out", "terminating_element": null, "segregated_element": null, "method": "Periodic cells of alternating semiconductor and contact, each with two interfaces and its own orientation of the contact, which takes the strain. The learned potential PET-MAD chose each cell's endings and arrangement. Our DFT code then relaxed all but the semiconductor's middle in r²SCAN (PAW, 480 eV). A barrier joins r²SCAN's Fermi level to the bulk's HSE06 band edges through the electrostatic potential in that middle, with spin–orbit coupling in the valence edge. It and the interface energy are means of the cell's two interfaces. The interface energy is against the bulk semiconductor and the strained contact, whose strain energy is the learned potential's, at the chemical potentials given, which are in the middle of any range that is left free, and against the pure element for any added atoms. That with no reservoir has each cell at the potentials that favour it least, of those that the two crystals allow with the difference between the two mixed elements held as given. A relaxation has settled once its forces are under 0.12 eV/Å and the next step promises under 0.03 eV, or once they are under 0.35 eV/Å and two steps have gained under 0.03 eV.", "check_against_measurements": {"summary": "The calculated electron barriers were compared with 84 published values, for cleanly laid metals and a few silicides on 16 semiconductors, and their difference between two semiconductors under one contact was 0.42 eV off (root mean square), or 0.38 eV without two partly finished cases. Diamond, SiC, GaN and ZnO were then set aside, as their barriers had been 0.6 to 1.2 eV off in separate checks of changing the contact, and on the other eleven it was 0.30 eV off, against 0.58 eV for predicting none, with barriers that were 0.16 eV too low on average, and nearly 0.4 eV on ZnS, ZnTe and CdTe. The difference between two contacts on one III–V crystal was worse than predicting none, and so was that between two nitrides or other such compounds on Si or Ge. On Ge, counting a later comparison, six of the seven contacts that were calculated under 0.35 eV measure 0.49 to 0.60. The ordered alloys, InAs, GaSb, AlSb, AlP, BP, BAs, BeTe, CdSe, the polar faces of CdS, compound contacts on any of these but Si and Ge, hole barriers, interface energies and the effect of changing the face are unchecked.", "properties": {"electron barrier": {"bar": "missed, with an error in a change of 0.42 eV, against a bar of 0.40 and 1.50 for predicting no change, once two partly finished cases are counted", "least_change_taken_as_resolved": "0.45 eV"}}, "failed": {"a barrier's change between two contacts on one III–V crystal": "an error in a change of 0.22 eV, against a bar of 0.40 and 0.17 for predicting no change", "a barrier's change between two nitrides or other such compounds on Si or Ge": "an error in a change of 0.36 eV, against a bar of 0.40 and 0.26 for predicting no change"}}, "notes": ["arsenic's chemical potential is against its layers as r²SCAN relaxed them, which lie much further apart than in grey arsenic", "every interface is clean and at 0 K; the search lets the outer 3 to 4 Å of each crystal mix, which for a reactive metal can take up most or all of the contact, as that may be only 11 Å thick", "the search is short and can miss the lowest arrangement, and the barriers have no image lowering or band bending", "the k-mesh is shifted to leave out the zone's centre, so states at a band's very edge aren't sampled; a negative barrier means that the Fermi level lies in the band, and its size is rough", "VASP supplied the band edges' small steps from the k-mesh to the true extrema, and the spin–orbit shift", "the two mixed elements' chemical potentials differ as the energies of formation of GaAs and GaP do, or as nearly as the contact allows", "Ga₂AsP is an ordered crystal, which stands for the alloy with equal parts"], "caution": "Some of these results are doubtful; see the notes after them.", "electron_barrier_eV": 1.05, "hole_barrier_eV": 0.76, "hse06_band_gap_eV": 1.81, "interface_energy_J_per_m2": null, "interface_energy_with_no_reservoir_J_per_m2": null, "values_are": "means over the cells", "cells_without_a_result": 0, "barrier_standard_error_eV": 0.12, "barrier_standard_error_is": "from the difference between a cell's two interfaces", "chemical_potentials_against_the_elements_eV": {"Ga": -0.44, "As": -0.44, "P": -0.59, "Ru": 0.0}, "cells": [{"contact_face": "(0001)", "contact_strains_percent": [2.8, -1.1], "area_angstrom2": 77.2, "formula": "As20Ga44P25Ru93", "electron_barrier_eV": 1.06, "hole_barrier_eV": 0.75, "interface_energy_J_per_m2": null, "rough_electron_barriers_at_the_semiconductors_upper_and_lower_faces_from_the_field_in_its_middle_eV": [0.71, 1.4], "depth_of_the_deepest_atom_whose_bonding_differs_from_the_bulks_angstrom": 5.5, "k_mesh": [6, 2, 1], "largest_force_eV_per_angstrom": 0.118, "relaxation_settled": true, "thickest_mixed_layer_angstrom": 2.5, "contact_atoms": 93, "contact_atoms_over_3.6_angstrom_from_the_semiconductors": 59, "structure_from_the_learned_potential": {"lattice_angstrom": [[3.93, 3.931, 0.0], [-11.791, 7.861, 0.0], [-3.113, -0.601, 40.611]], "species": ["Ru", "Ru", "Ru", "Ru", "Ru", "Ru", "Ru", "Ru", "Ru", "Ru", "Ru", "Ru", "P", "P", "Ru", "Ru", "Ru", "Ga", "Ru", "P", "Ru", "Ru", "Ru", "Ru", "Ru", "P", "P", "Ga", "Ga", "Ga", "Ga", "Ga", "As", "As", "As", "As", "As", "Ga", "Ga", "Ga", "Ga", "Ga", "P", "P", "P", "P", "P", "Ga", "Ga", "Ga", "Ga", "Ga", "As", "As", "As", "As", "As", "Ga", "Ga", "Ga", "Ga", "Ga", "P", "P", "P", "P", "P", "Ga", "Ga", "Ga", "Ga", "Ga", "As", "As", "As", "As", "As", "Ga", "Ga", "Ga", "Ga", "Ga", "P", "P", "P", "P", "P", "Ga", "Ga", "Ga", "Ga", "Ga", "As", "As", "As", "As", "As", "Ga", "Ga", "Ga", "Ga", "Ga", "Ru", "P", "Ga", "Ga", "P", "P", "P", "P", "Ru", "Ru", "Ru", "Ru", "Ru", "Ga", "Ru", "Ru", "Ru", "Ru", "Ru", "Ru", "Ru", "Ru", "Ru", "Ru", "Ru", "Ru", "Ru", "Ru", "Ru", "Ru", "Ru", "Ru", "Ru", "Ru", "Ru", "Ru", "Ru", "Ru", "Ru", "Ru", "Ru", "Ru", "Ru", "Ru", "Ru", "Ru", "Ru", "Ru", "Ru", "Ru", "Ru", "Ru", "Ru", "Ru", "Ru", "Ru", "Ru", "Ru", "Ru", "Ru", "Ru", "Ru", "Ru", "Ru", "Ru", "Ru", "Ru", "Ru", "Ru", "Ru", "Ru", "Ru", "Ru", "Ru", "Ru", "Ru", "Ru", "Ru", "Ru", "Ru"], "cartesian_positions_angstrom": [[-7.49, 6.681, -15.79], [3.015, 4.08, -15.733], [-10.186, 7.412, -15.786], [-4.856, 6.069, -15.728], [-1.694, 2.752, -15.709], [-2.953, 7.997, -15.663], [-5.591, 8.658, -15.624], [0.991, 2.188, -15.647], [-2.182, 5.437, -15.632], [-8.247, 9.274, -15.642], [0.418, 4.776, -15.632], [-4.299, 3.429, -15.601], [-9.108, 6.435, -13.926], [-0.589, 1.719, -13.745], [-3.65, 4.964, -13.597], [-3.183, 2.344, -13.559], [-0.94, 4.042, -13.554], [-6.277, 5.572, -13.54], [-4.526, 7.535, -13.52], [-8.334, 10.161, -13.515], [-7.327, 7.876, -13.459], [-10.096, 8.737, -13.446], [1.77, 3.848, -13.37], [-1.817, 7.098, -13.192], [-6.584, 10.25, -12.116], [-2.034, 5.177, -11.963], [-5.861, 8.068, -11.747], [3.502, 4.153, -11.421], [0.335, 4.002, -11.282], [-4.258, 3.949, -11.237], [-3.414, 7.708, -11.179], [-8.511, 7.796, -11.17], [-0.059, 2.044, -9.822], [-7.824, 5.84, -9.771], [-7.902, 9.84, -9.843], [0.073, 5.931, -9.753], [-3.969, 5.858, -9.639], [-5.907, 9.754, -8.354], [1.91, 1.969, -8.364], [-1.932, 5.852, -8.31], [-1.944, 2.02, -8.284], [-5.929, 5.943, -8.234], [-9.827, 7.842, -7.012], [-5.897, 3.915, -6.961], [-5.91, 7.878, -6.91], [1.965, 3.934, -6.98], [-1.949, 3.936, -6.916], [-7.861, 7.862, -5.61], [-3.93, 3.931, -5.61], [-3.93, 7.862, -5.61], [0.0, 0.0, -5.61], [0.0, 3.931, -5.61], [-7.861, 9.827, -4.171], [-3.93, 5.896, -4.171], [-7.861, 5.896, -4.171], [0.0, 1.965, -4.171], [0.0, 5.896, -4.171], [-9.826, 9.827, -2.731], [-5.896, 5.896, -2.731], [-5.896, 9.827, -2.731], [-1.965, 1.965, -2.731], [-1.965, 5.896, -2.731], [-9.826, 7.862, -1.39], [-5.896, 3.931, -1.39], [-5.896, 7.862, -1.39], [1.965, 3.931, -1.39], [-1.965, 3.931, -1.39], [-7.861, 7.862, -0.048], [-3.93, 3.931, -0.048], [-3.93, 7.862, -0.048], [0.0, 0.0, -0.048], [0.0, 3.931, -0.048], [-7.861, 9.827, 1.39], [-3.93, 5.896, 1.39], [-7.861, 5.896, 1.39], [0.0, 1.965, 1.39], [0.0, 5.896, 1.39], [-9.826, 9.827, 2.83], [-5.896, 5.896, 2.83], [-5.896, 9.827, 2.83], [-1.965, 1.965, 2.83], [-1.965, 5.896, 2.83], [-9.826, 7.862, 4.172], [-5.896, 3.931, 4.172], [-5.896, 7.862, 4.172], [1.965, 3.931, 4.172], [-1.965, 3.931, 4.172], [-7.861, 7.862, 5.513], [-3.93, 3.931, 5.513], [-3.93, 7.862, 5.513], [0.0, 0.0, 5.513], [0.0, 3.931, 5.513], [-7.928, 9.83, 7.004], [-3.901, 5.88, 7.046], [-7.834, 5.919, 6.901], [0.066, 1.958, 6.915], [0.09, 5.868, 7.026], [-5.884, 9.815, 8.235], [-5.946, 5.208, 8.284], [-1.787, 2.191, 8.409], [-1.879, 6.614, 8.331], [-9.875, 9.305, 8.424], [0.077, 5.44, 9.787], [-1.581, 3.975, 10.1], [2.71, 4.419, 10.177], [-5.63, 8.608, 10.235], [1.191, 2.445, 10.413], [-9.915, 7.462, 10.375], [-6.497, 5.935, 10.46], [-4.291, 3.572, 10.57], [0.549, 0.82, 11.938], [-0.136, 3.569, 11.908], [-5.415, 4.768, 12.137], [-2.731, 4.212, 12.128], [-7.993, 5.433, 12.134], [-3.464, 6.772, 12.204], [-6.713, 10.003, 12.2], [-8.594, 8.067, 12.19], [-6.062, 7.354, 12.229], [2.527, 2.825, 12.216], [-2.22, 1.595, 12.219], [-0.847, 6.057, 12.276], [-1.623, 3.088, 14.25], [-10.179, 7.635, 14.253], [0.932, 2.364, 14.248], [2.943, 4.394, 14.257], [-5.584, 8.926, 14.304], [-7.587, 6.95, 14.306], [-2.965, 8.283, 14.318], [0.294, 4.957, 14.307], [-8.207, 9.588, 14.316], [-4.27, 3.694, 14.333], [-4.948, 6.278, 14.35], [-2.358, 5.652, 14.365], [-8.008, 5.447, 16.44], [-5.391, 4.781, 16.444], [-6.054, 7.413, 16.43], [-3.428, 6.773, 16.441], [-0.803, 6.095, 16.433], [-2.108, 1.541, 16.406], [0.511, 0.868, 16.393], [-2.758, 4.133, 16.442], [-0.145, 3.468, 16.41], [2.461, 2.843, 16.394], [-6.688, 10.045, 16.419], [-8.677, 8.069, 16.427], [-2.968, 8.282, 18.576], [-4.28, 3.686, 18.565], [-4.942, 6.308, 18.564], [-2.319, 5.661, 18.565], [0.306, 5.0, 18.548], [2.916, 4.351, 18.526], [-10.186, 7.619, 18.541], [-1.653, 3.038, 18.555], [0.963, 2.378, 18.544], [-8.212, 9.598, 18.536], [-5.589, 8.93, 18.56], [-7.565, 6.968, 18.553], [-7.991, 5.456, 20.696], [-5.374, 4.794, 20.696], [-6.052, 7.405, 20.677], [-3.433, 6.772, 20.694], [-0.806, 6.105, 20.692], [-2.115, 1.532, 20.676], [0.495, 0.852, 20.657], [-2.761, 4.142, 20.687], [-0.135, 3.49, 20.671], [2.473, 2.838, 20.67], [-6.693, 10.031, 20.674], [-8.67, 8.074, 20.666], [-2.932, 8.272, 22.845], [-4.253, 3.699, 22.834], [-4.945, 6.313, 22.832], [-2.356, 5.664, 22.796], [0.309, 5.019, 22.826], [2.914, 4.377, 22.794], [-10.177, 7.631, 22.79], [-1.645, 3.061, 22.81], [0.94, 2.33, 22.79], [-8.231, 9.566, 22.791], [-5.572, 8.896, 22.802], [-7.564, 6.997, 22.811]]}, "structure_relaxed_in_r2scan": {"lattice_angstrom": [[3.93, 3.931, 0.0], [-11.791, 7.861, 0.0], [-3.092, -0.599, 40.577]], "species": ["Ru", "Ru", "Ru", "Ru", "Ru", "Ru", "Ru", "Ru", "Ru", "Ru", "Ru", "Ru", "P", "P", "Ru", "Ru", "Ru", "Ga", "Ru", "P", "Ru", "Ru", "Ru", "Ru", "Ru", "P", "P", "Ga", "Ga", "Ga", "Ga", "Ga", "As", "As", "As", "As", "As", "Ga", "Ga", "Ga", "Ga", "Ga", "P", "P", "P", "P", "P", "Ga", "Ga", "Ga", "Ga", "Ga", "As", "As", "As", "As", "As", "Ga", "Ga", "Ga", "Ga", "Ga", "P", "P", "P", "P", "P", "Ga", "Ga", "Ga", "Ga", "Ga", "As", "As", "As", "As", "As", "Ga", "Ga", "Ga", "Ga", "Ga", "P", "P", "P", "P", "P", "Ga", "Ga", "Ga", "Ga", "Ga", "As", "As", "As", "As", "As", "Ga", "Ga", "Ga", "Ga", "Ga", "Ru", "P", "Ga", "Ga", "P", "P", "P", "P", "Ru", "Ru", "Ru", "Ru", "Ru", "Ga", "Ru", "Ru", "Ru", "Ru", "Ru", "Ru", "Ru", "Ru", "Ru", "Ru", "Ru", "Ru", "Ru", "Ru", "Ru", "Ru", "Ru", "Ru", "Ru", "Ru", "Ru", "Ru", "Ru", "Ru", "Ru", "Ru", "Ru", "Ru", "Ru", "Ru", "Ru", "Ru", "Ru", "Ru", "Ru", "Ru", "Ru", "Ru", "Ru", "Ru", "Ru", "Ru", "Ru", "Ru", "Ru", "Ru", "Ru", "Ru", "Ru", "Ru", "Ru", "Ru", "Ru", "Ru", "Ru", "Ru", "Ru", "Ru", "Ru", "Ru", "Ru", "Ru", "Ru", "Ru", "Ru", "Ru"], "cartesian_positions_angstrom": [[-7.515, 6.719, -15.802], [2.971, 4.083, -15.736], [-10.205, 7.444, -15.772], [-4.888, 6.069, -15.729], [-1.694, 2.742, -15.708], [-2.964, 8.0, -15.68], [-5.58, 8.677, -15.62], [0.973, 2.179, -15.675], [-2.235, 5.421, -15.674], [-8.224, 9.332, -15.682], [0.386, 4.789, -15.632], [-4.3, 3.409, -15.551], [-9.088, 6.48, -13.98], [-0.59, 1.726, -13.747], [-3.673, 4.992, -13.588], [-3.158, 2.338, -13.527], [-0.969, 4.057, -13.559], [-6.301, 5.546, -13.586], [-4.53, 7.504, -13.506], [-8.315, 10.181, -13.542], [-7.335, 7.917, -13.466], [-10.074, 8.764, -13.454], [1.772, 3.843, -13.368], [-1.8, 7.044, -13.23], [-6.52, 10.291, -12.177], [-2.062, 5.139, -11.936], [-5.863, 8.08, -11.75], [3.542, 4.132, -11.426], [0.333, 4.012, -11.278], [-4.27, 3.924, -11.251], [-3.421, 7.675, -11.178], [-8.398, 7.759, -11.099], [-0.042, 2.033, -9.821], [-7.832, 5.774, -9.724], [-7.888, 9.828, -9.829], [0.068, 5.925, -9.738], [-3.963, 5.828, -9.643], [-5.928, 9.756, -8.33], [1.925, 1.977, -8.353], [-1.935, 5.844, -8.291], [-1.934, 2.012, -8.281], [-5.92, 5.941, -8.223], [-9.823, 7.847, -6.999], [-5.896, 3.914, -6.953], [-5.908, 7.875, -6.9], [1.962, 3.936, -6.971], [-1.948, 3.93, -6.91], [-7.861, 7.862, -5.61], [-3.93, 3.931, -5.61], [-3.93, 7.862, -5.61], [0.0, 0.0, -5.61], [0.0, 3.931, -5.61], [-7.861, 9.827, -4.171], [-3.93, 5.896, -4.171], [-7.861, 5.896, -4.171], [0.0, 1.965, -4.171], [0.0, 5.896, -4.171], [-9.826, 9.827, -2.731], [-5.896, 5.896, -2.731], [-5.896, 9.827, -2.731], [-1.965, 1.965, -2.731], [-1.965, 5.896, -2.731], [-9.826, 7.862, -1.39], [-5.896, 3.931, -1.39], [-5.896, 7.862, -1.39], [1.965, 3.931, -1.39], [-1.965, 3.931, -1.39], [-7.861, 7.862, -0.048], [-3.93, 3.931, -0.048], [-3.93, 7.862, -0.048], [0.0, 0.0, -0.048], [0.0, 3.931, -0.048], [-7.861, 9.827, 1.39], [-3.93, 5.896, 1.39], [-7.861, 5.896, 1.39], [0.0, 1.965, 1.39], [0.0, 5.896, 1.39], [-9.826, 9.827, 2.83], [-5.896, 5.896, 2.83], [-5.896, 9.827, 2.83], [-1.965, 1.965, 2.83], [-1.965, 5.896, 2.83], [-9.826, 7.862, 4.172], [-5.896, 3.931, 4.172], [-5.896, 7.862, 4.172], [1.965, 3.931, 4.172], [-1.965, 3.931, 4.172], [-7.861, 7.862, 5.513], [-3.93, 3.931, 5.513], [-3.93, 7.862, 5.513], [0.0, 0.0, 5.513], [0.0, 3.931, 5.513], [-7.928, 9.822, 7.001], [-3.886, 5.882, 7.057], [-7.825, 5.923, 6.894], [0.067, 1.951, 6.928], [0.098, 5.862, 7.012], [-5.878, 9.703, 8.216], [-5.939, 5.229, 8.29], [-1.783, 2.281, 8.408], [-1.849, 6.648, 8.315], [-9.866, 9.314, 8.432], [0.134, 5.48, 9.732], [-1.522, 4.033, 10.13], [2.637, 4.444, 10.2], [-5.574, 8.634, 10.275], [1.194, 2.423, 10.444], [-9.924, 7.487, 10.394], [-6.512, 5.947, 10.489], [-4.281, 3.568, 10.572], [0.52, 0.8, 11.931], [-0.134, 3.561, 11.947], [-5.419, 4.777, 12.141], [-2.723, 4.191, 12.117], [-7.969, 5.454, 12.2], [-3.451, 6.771, 12.228], [-6.701, 10.017, 12.215], [-8.634, 8.047, 12.231], [-6.091, 7.362, 12.265], [2.522, 2.829, 12.248], [-2.218, 1.576, 12.246], [-0.841, 6.057, 12.258], [-1.634, 3.073, 14.255], [-10.192, 7.632, 14.284], [0.943, 2.37, 14.263], [2.922, 4.395, 14.272], [-5.588, 8.942, 14.315], [-7.58, 6.951, 14.349], [-2.96, 8.262, 14.365], [0.29, 4.994, 14.312], [-8.204, 9.576, 14.315], [-4.276, 3.699, 14.345], [-4.939, 6.283, 14.372], [-2.365, 5.641, 14.368], [-8.025, 5.438, 16.443], [-5.386, 4.796, 16.441], [-6.043, 7.434, 16.423], [-3.433, 6.757, 16.453], [-0.794, 6.114, 16.417], [-2.106, 1.527, 16.436], [0.497, 0.869, 16.377], [-2.774, 4.114, 16.431], [-0.146, 3.474, 16.376], [2.473, 2.839, 16.396], [-6.696, 10.041, 16.398], [-8.676, 8.066, 16.426], [-2.97, 8.27, 18.559], [-4.286, 3.695, 18.556], [-4.937, 6.309, 18.565], [-2.312, 5.647, 18.53], [0.302, 4.998, 18.536], [2.927, 4.342, 18.511], [-10.178, 7.617, 18.543], [-1.656, 3.034, 18.532], [0.954, 2.381, 18.532], [-8.216, 9.584, 18.519], [-5.597, 8.932, 18.567], [-7.554, 6.967, 18.541], [-7.995, 5.452, 20.686], [-5.388, 4.8, 20.68], [-6.042, 7.408, 20.672], [-3.424, 6.768, 20.68], [-0.8, 6.112, 20.687], [-2.116, 1.528, 20.675], [0.516, 0.87, 20.638], [-2.765, 4.138, 20.687], [-0.148, 3.492, 20.647], [2.463, 2.833, 20.663], [-6.711, 10.03, 20.67], [-8.656, 8.073, 20.676], [-2.96, 8.252, 22.825], [-4.254, 3.704, 22.817], [-4.922, 6.328, 22.825], [-2.347, 5.656, 22.771], [0.31, 5.013, 22.802], [2.92, 4.371, 22.745], [-10.17, 7.634, 22.764], [-1.66, 3.07, 22.789], [0.941, 2.358, 22.775], [-8.239, 9.572, 22.771], [-5.574, 8.91, 22.772], [-7.556, 6.979, 22.779]]}}, {"contact_face": "(10-10)", "contact_strains_percent": [2.8, -2.2], "area_angstrom2": 46.3, "formula": "As15Ga27P16Ru41", "electron_barrier_eV": 1.09, "hole_barrier_eV": 0.72, "interface_energy_J_per_m2": null, "rough_electron_barriers_at_the_semiconductors_upper_and_lower_faces_from_the_field_in_its_middle_eV": [0.98, 1.2], "k_mesh": [6, 4, 1], "largest_force_eV_per_angstrom": 0.052, "relaxation_settled": true, "thickest_mixed_layer_angstrom": 0.8, "contact_atoms": 41, "contact_atoms_over_3.6_angstrom_from_the_semiconductors": 18, "structure_from_the_learned_potential": {"lattice_angstrom": [[3.93, 3.931, 0.0], [-7.861, 3.931, 0.0], [-3.109, 0.889, 38.395]], "species": ["Ru", "Ru", "Ru", "Ru", "Ru", "Ru", "Ru", "Ru", "Ru", "Ru", "P", "Ru", "P", "Ru", "Ru", "Ru", "P", "Ga", "Ga", "Ga", "As", "As", "As", "Ga", "Ga", "Ga", "P", "P", "P", "Ga", "Ga", "Ga", "As", "As", "As", "Ga", "Ga", "Ga", "P", "P", "P", "Ga", "Ga", "Ga", "As", "As", "As", "Ga", "Ga", "Ga", "P", "P", "P", "Ga", "Ga", "Ga", "As", "As", "As", "Ga", "Ga", "Ga", "P", "P", "P", "Ga", "Ga", "Ga", "As", "As", "Ru", "P", "Ru", "Ru", "As", "Ru", "Ru", "Ru", "Ru", "Ru", "Ru", "Ru", "Ru", "Ru", "Ru", "Ru", "Ru", "Ru", "Ru", "Ru", "Ru", "Ru", "Ru", "Ru", "Ru", "Ru", "Ru", "Ru", "Ru"], "cartesian_positions_angstrom": [[0.356, 1.415, -16.333], [-2.603, 4.4, -16.311], [-4.547, 2.461, -16.249], [2.319, 3.387, -16.271], [-0.139, 3.877, -15.65], [-2.118, 1.918, -15.598], [-5.02, 4.893, -15.45], [-3.105, 6.841, -15.444], [1.264, 2.426, -13.999], [-3.369, 3.502, -13.894], [-1.958, 5.503, -13.851], [-0.704, 0.553, -13.835], [-1.118, 2.852, -13.559], [0.232, 4.852, -13.292], [-5.962, 3.885, -13.19], [-4.166, 5.92, -13.03], [2.016, 3.549, -12.145], [-4.232, 3.79, -11.414], [-7.41, 4.013, -11.243], [0.015, 3.963, -10.939], [-3.883, 5.847, -9.886], [-3.938, 2.063, -9.677], [-0.047, 1.916, -9.697], [-5.843, 5.901, -8.374], [-2.009, 5.886, -8.311], [-1.98, 1.958, -8.232], [-5.902, 3.939, -6.982], [1.968, 3.9, -6.96], [-1.963, 3.942, -6.942], [-3.93, 3.931, -5.61], [0.0, 0.0, -5.61], [0.0, 3.931, -5.61], [-3.93, 5.896, -4.171], [0.0, 1.965, -4.171], [0.0, 5.896, -4.171], [-5.896, 5.896, -2.731], [-1.965, 1.965, -2.731], [-1.965, 5.896, -2.731], [-5.896, 3.931, -1.39], [1.965, 3.931, -1.39], [-1.965, 3.931, -1.39], [-3.93, 3.931, -0.048], [0.0, 0.0, -0.048], [0.0, 3.931, -0.048], [-3.93, 5.896, 1.39], [0.0, 1.965, 1.39], [0.0, 5.896, 1.39], [-5.896, 5.896, 2.83], [-1.965, 1.965, 2.83], [-1.965, 5.896, 2.83], [-5.896, 3.931, 4.172], [1.965, 3.931, 4.172], [-1.965, 3.931, 4.172], [-3.93, 3.931, 5.513], [0.0, 0.0, 5.513], [0.0, 3.931, 5.513], [-3.913, 5.889, 6.936], [-0.023, 1.964, 6.968], [0.002, 5.903, 6.962], [-5.876, 5.909, 8.342], [-1.965, 5.875, 8.387], [-1.99, 1.968, 8.432], [-5.92, 3.936, 9.693], [1.905, 3.891, 9.744], [-1.906, 3.96, 9.807], [-0.048, 0.38, 10.98], [-3.949, 3.86, 11.024], [0.028, 3.548, 11.305], [-2.669, 2.09, 12.754], [-5.781, 5.428, 12.866], [-0.316, 1.855, 13.156], [-3.977, 7.437, 13.206], [-4.117, 3.84, 13.483], [1.608, 3.783, 13.505], [-2.003, 5.329, 13.544], [-6.588, 4.277, 14.984], [-1.834, 3.319, 15.039], [0.156, 5.374, 15.066], [-4.69, 6.164, 15.08], [0.68, 2.82, 15.781], [-1.271, 0.838, 15.786], [-2.27, 5.776, 15.958], [-4.239, 3.807, 16.039], [-2.733, 2.301, 17.418], [-5.736, 5.282, 17.477], [-0.784, 4.262, 17.397], [-3.754, 7.266, 17.434], [-0.308, 1.834, 18.208], [-3.238, 4.79, 18.214], [1.659, 3.798, 18.17], [-5.228, 2.801, 18.212], [-1.771, 3.305, 19.777], [-4.716, 6.274, 19.765], [0.194, 5.261, 19.751], [-6.705, 4.29, 19.798], [0.687, 2.826, 20.534], [-2.263, 5.766, 20.535], [-1.286, 0.849, 20.56], [-4.244, 3.786, 20.518]]}, "structure_relaxed_in_r2scan": {"lattice_angstrom": [[3.93, 3.931, 0.0], [-7.861, 3.931, 0.0], [-3.129, 0.927, 38.398]], "species": ["Ru", "Ru", "Ru", "Ru", "Ru", "Ru", "Ru", "Ru", "Ru", "Ru", "P", "Ru", "P", "Ru", "Ru", "Ru", "P", "Ga", "Ga", "Ga", "As", "As", "As", "Ga", "Ga", "Ga", "P", "P", "P", "Ga", "Ga", "Ga", "As", "As", "As", "Ga", "Ga", "Ga", "P", "P", "P", "Ga", "Ga", "Ga", "As", "As", "As", "Ga", "Ga", "Ga", "P", "P", "P", "Ga", "Ga", "Ga", "As", "As", "As", "Ga", "Ga", "Ga", "P", "P", "P", "Ga", "Ga", "Ga", "As", "As", "Ru", "P", "Ru", "Ru", "As", "Ru", "Ru", "Ru", "Ru", "Ru", "Ru", "Ru", "Ru", "Ru", "Ru", "Ru", "Ru", "Ru", "Ru", "Ru", "Ru", "Ru", "Ru", "Ru", "Ru", "Ru", "Ru", "Ru", "Ru"], "cartesian_positions_angstrom": [[0.39, 1.398, -16.352], [-2.597, 4.359, -16.324], [-4.528, 2.433, -16.267], [2.332, 3.364, -16.266], [-0.149, 3.807, -15.658], [-2.077, 1.916, -15.618], [-5.001, 4.849, -15.484], [-3.09, 6.816, -15.487], [1.269, 2.382, -14.01], [-3.391, 3.466, -13.905], [-1.974, 5.504, -13.901], [-0.708, 0.517, -13.891], [-1.14, 2.809, -13.589], [0.192, 4.821, -13.348], [-5.987, 3.872, -13.183], [-4.169, 5.888, -13.099], [2.038, 3.538, -12.168], [-4.261, 3.864, -11.382], [-7.391, 3.939, -11.189], [-0.015, 3.999, -10.988], [-3.89, 5.853, -9.795], [-3.946, 2.093, -9.692], [-0.039, 1.94, -9.737], [-5.875, 5.926, -8.345], [-1.987, 5.892, -8.27], [-1.972, 1.969, -8.262], [-5.904, 3.954, -6.962], [1.962, 3.927, -6.951], [-1.956, 3.934, -6.933], [-3.93, 3.931, -5.61], [0.0, 0.0, -5.61], [0.0, 3.931, -5.61], [-3.93, 5.896, -4.171], [0.0, 1.965, -4.171], [0.0, 5.896, -4.171], [-5.896, 5.896, -2.731], [-1.965, 1.965, -2.731], [-1.965, 5.896, -2.731], [-5.896, 3.931, -1.39], [1.965, 3.931, -1.39], [-1.965, 3.931, -1.39], [-3.93, 3.931, -0.048], [0.0, 0.0, -0.048], [0.0, 3.931, -0.048], [-3.93, 5.896, 1.39], [0.0, 1.965, 1.39], [0.0, 5.896, 1.39], [-5.896, 5.896, 2.83], [-1.965, 1.965, 2.83], [-1.965, 5.896, 2.83], [-5.896, 3.931, 4.172], [1.965, 3.931, 4.172], [-1.965, 3.931, 4.172], [-3.93, 3.931, 5.513], [0.0, 0.0, 5.513], [0.0, 3.931, 5.513], [-3.905, 5.89, 6.935], [-0.016, 1.964, 6.97], [0.014, 5.904, 6.958], [-5.865, 5.906, 8.347], [-1.952, 5.877, 8.385], [-1.982, 1.967, 8.444], [-5.9, 3.937, 9.686], [1.915, 3.884, 9.753], [-1.89, 3.964, 9.809], [-0.027, 0.372, 10.972], [-3.93, 3.901, 11.01], [0.034, 3.549, 11.309], [-2.705, 2.065, 12.73], [-5.801, 5.421, 12.86], [-0.345, 1.836, 13.183], [-3.959, 7.411, 13.203], [-4.124, 3.826, 13.453], [1.619, 3.767, 13.486], [-2.065, 5.348, 13.557], [-6.628, 4.284, 14.997], [-1.835, 3.33, 15.025], [0.15, 5.38, 15.032], [-4.685, 6.183, 15.062], [0.682, 2.836, 15.763], [-1.302, 0.84, 15.752], [-2.265, 5.773, 15.938], [-4.256, 3.812, 16.017], [-2.752, 2.302, 17.386], [-5.736, 5.292, 17.475], [-0.785, 4.266, 17.386], [-3.765, 7.261, 17.408], [-0.312, 1.829, 18.168], [-3.253, 4.788, 18.19], [1.656, 3.801, 18.167], [-5.241, 2.811, 18.195], [-1.785, 3.295, 19.741], [-4.727, 6.277, 19.76], [0.191, 5.268, 19.742], [-6.715, 4.289, 19.782], [0.666, 2.834, 20.521], [-2.274, 5.749, 20.52], [-1.297, 0.844, 20.535], [-4.252, 3.788, 20.504]]}}, {"contact_face": "(0001)", "contact_strains_percent": [0.7, -3.1], "area_angstrom2": 92.7, "formula": "As30Ga54P30Ru120", "electron_barrier_eV": 0.99, "hole_barrier_eV": 0.81, "interface_energy_J_per_m2": null, "rough_electron_barriers_at_the_semiconductors_upper_and_lower_faces_from_the_field_in_its_middle_eV": [0.94, 1.04], "k_mesh": [4, 2, 1], "largest_force_eV_per_angstrom": 0.111, "relaxation_settled": true, "thickest_mixed_layer_angstrom": 0.0, "contact_atoms": 120, "contact_atoms_over_3.6_angstrom_from_the_semiconductors": 90, "structure_from_the_learned_potential": {"lattice_angstrom": [[0.0, 7.861, 0.0], [-11.791, -3.931, 0.0], [-3.925, 2.339, 43.997]], "species": ["Ru", "Ru", "Ru", "Ru", "Ru", "Ru", "Ru", "Ru", "Ru", "Ru", "Ru", "Ru", "Ru", "Ru", "Ru", "Ru", "Ru", "Ru", "Ru", "Ru", "Ru", "Ru", "Ru", "Ru", "Ru", "Ru", "Ru", "Ru", "Ru", "Ru", "P", "P", "P", "P", "P", "P", "Ga", "Ga", "Ga", "Ga", "Ga", "Ga", "As", "As", "As", "As", "As", "As", "Ga", "Ga", "Ga", "Ga", "Ga", "Ga", "P", "P", "P", "P", "P", "P", "Ga", "Ga", "Ga", "Ga", "Ga", "Ga", "As", "As", "As", "As", "As", "As", "Ga", "Ga", "Ga", "Ga", "Ga", "Ga", "P", "P", "P", "P", "P", "P", "Ga", "Ga", "Ga", "Ga", "Ga", "Ga", "As", "As", "As", "As", "As", "As", "Ga", "Ga", "Ga", "Ga", "Ga", "Ga", "P", "P", "P", "P", "P", "P", "Ga", "Ga", "Ga", "Ga", "Ga", "Ga", "As", "As", "As", "As", "As", "As", "Ga", "Ga", "Ga", "Ga", "Ga", "Ga", "P", "P", "P", "P", "P", "P", "Ga", "Ga", "Ga", "Ga", "Ga", "Ga", "As", "As", "As", "As", "As", "As", "Ru", "Ru", "Ru", "Ru", "Ru", "Ru", "Ru", "Ru", "Ru", "Ru", "Ru", "Ru", "Ru", "Ru", "Ru", "Ru", "Ru", "Ru", "Ru", "Ru", "Ru", "Ru", "Ru", "Ru", "Ru", "Ru", "Ru", "Ru", "Ru", "Ru", "Ru", "Ru", "Ru", "Ru", "Ru", "Ru", "Ru", "Ru", "Ru", "Ru", "Ru", "Ru", "Ru", "Ru", "Ru", "Ru", "Ru", "Ru", "Ru", "Ru", "Ru", "Ru", "Ru", "Ru", "Ru", "Ru", "Ru", "Ru", "Ru", "Ru", "Ru", "Ru", "Ru", "Ru", "Ru", "Ru", "Ru", "Ru", "Ru", "Ru", "Ru", "Ru", "Ru", "Ru", "Ru", "Ru", "Ru", "Ru", "Ru", "Ru", "Ru", "Ru", "Ru", "Ru", "Ru", "Ru", "Ru", "Ru", "Ru", "Ru"], "cartesian_positions_angstrom": [[-2.763, 1.962, -16.6], [-7.507, 1.962, -16.557], [-9.808, -1.969, -16.556], [-7.436, -0.671, -16.546], [-7.436, 4.597, -16.545], [-0.374, 3.279, -16.547], [-0.374, 0.645, -16.547], [-5.094, 3.281, -16.532], [-5.095, 0.644, -16.532], [-2.732, 4.6, -16.516], [-2.732, -0.675, -16.516], [-9.807, 0.673, -16.482], [-9.807, 3.251, -16.482], [-0.395, 5.893, -16.46], [-5.108, 5.893, -16.427], [-1.908, 3.238, -14.514], [-1.907, 0.687, -14.515], [-6.614, 3.256, -14.496], [-6.612, 0.668, -14.497], [-11.34, -1.969, -14.504], [-4.266, 1.962, -14.506], [-8.974, -0.709, -14.466], [-8.975, 4.631, -14.467], [-11.354, 3.32, -14.377], [-11.353, 0.603, -14.378], [-4.269, -0.615, -14.376], [-4.269, 4.538, -14.376], [-1.896, 5.893, -14.178], [-9.013, 1.962, -14.164], [-6.576, -1.969, -14.097], [-9.714, 0.342, -12.583], [-9.714, 3.584, -12.583], [-5.985, 4.236, -12.539], [-5.985, -0.31, -12.538], [-1.987, -0.345, -12.513], [-1.984, 4.274, -12.513], [-11.765, 0.107, -11.25], [-11.766, 3.815, -11.251], [-3.97, -0.11, -11.218], [-3.969, 4.031, -11.218], [-7.861, -0.004, -11.097], [-7.861, 3.925, -11.098], [-11.763, -1.97, -9.909], [-3.944, 1.96, -9.879], [-11.755, 1.962, -9.672], [-7.92, -1.97, -9.682], [-7.809, 1.961, -9.678], [-3.961, 5.891, -9.653], [-1.953, 1.963, -8.424], [-5.83, 1.964, -8.303], [-9.896, -1.966, -8.308], [-1.958, 5.894, -8.27], [-9.794, 1.965, -8.262], [-5.932, -1.967, -8.261], [-9.835, -0.012, -6.949], [-9.834, 3.94, -6.949], [-5.89, 0.008, -6.947], [-5.89, 3.919, -6.947], [-1.962, 0.029, -6.984], [-1.962, 3.897, -6.983], [-7.861, 0.0, -5.61], [-7.861, 3.931, -5.61], [-3.93, 0.0, -5.61], [-3.93, 3.931, -5.61], [0.0, 0.0, -5.61], [0.0, 3.931, -5.61], [-7.861, 1.965, -4.171], [-7.861, -1.965, -4.171], [-3.93, 1.965, -4.171], [-3.93, 5.896, -4.171], [-11.791, -1.965, -4.171], [-11.791, 1.965, -4.171], [-9.826, 1.965, -2.731], [-9.826, -1.965, -2.731], [-5.896, 1.965, -2.731], [-5.896, 5.896, -2.731], [-1.965, 1.965, -2.731], [-1.965, 5.896, -2.731], [-9.826, 0.0, -1.39], [-9.826, 3.931, -1.39], [-5.896, 0.0, -1.39], [-5.896, 3.931, -1.39], [-1.965, 0.0, -1.39], [-1.965, 3.931, -1.39], [-7.861, 0.0, -0.048], [-7.861, 3.931, -0.048], [-3.93, 0.0, -0.048], [-3.93, 3.931, -0.048], [0.0, 0.0, -0.048], [0.0, 3.931, -0.048], [-7.861, 1.965, 1.39], [-7.861, -1.965, 1.39], [-3.93, 1.965, 1.39], [-3.93, 5.896, 1.39], [-11.791, -1.965, 1.39], [-11.791, 1.965, 1.39], [-9.826, 1.965, 2.83], [-9.826, -1.965, 2.83], [-5.896, 1.965, 2.83], [-5.896, 5.896, 2.83], [-1.965, 1.965, 2.83], [-1.965, 5.896, 2.83], [-9.826, 0.0, 4.172], [-9.826, 3.931, 4.172], [-5.896, 0.0, 4.172], [-5.896, 3.931, 4.172], [-1.965, 0.0, 4.172], [-1.965, 3.931, 4.172], [-7.861, 0.0, 5.513], [-7.861, 3.931, 5.513], [-3.93, 0.0, 5.513], [-3.93, 3.931, 5.513], [0.0, 0.0, 5.513], [0.0, 3.931, 5.513], [-7.865, 1.966, 6.977], [-7.854, -1.964, 6.978], [-3.955, 1.962, 6.939], [-3.95, 5.898, 6.956], [-11.77, -1.969, 6.938], [-11.779, 1.967, 6.954], [-1.967, 1.955, 8.312], [-1.969, 5.91, 8.351], [-9.826, -1.953, 8.407], [-5.895, 1.975, 8.413], [-9.831, 1.962, 8.421], [-5.892, 5.888, 8.433], [-1.974, 3.907, 9.637], [-1.963, 0.027, 9.675], [-9.787, 3.944, 9.759], [-5.933, 0.013, 9.772], [-9.886, -0.006, 9.794], [-5.839, 3.916, 9.808], [-11.777, -3.899, 11.031], [-3.932, 0.025, 11.036], [-0.119, 3.934, 11.09], [-3.816, 3.926, 11.112], [-7.919, -0.047, 11.134], [-7.816, 3.883, 11.14], [-0.308, 5.977, 12.49], [-3.596, 5.978, 12.505], [-0.241, 1.932, 12.582], [-7.765, -2.014, 12.615], [-3.669, 1.912, 12.612], [-7.97, 1.908, 12.634], [-1.932, 6.804, 14.231], [-1.937, 1.714, 14.342], [-9.036, 0.38, 14.598], [-4.319, 0.368, 14.603], [-11.364, -3.559, 14.603], [-6.664, 4.314, 14.625], [-9.051, 3.003, 14.617], [-6.663, -0.941, 14.626], [-9.06, -2.248, 14.644], [-6.645, 1.683, 14.65], [-2.001, 4.289, 14.644], [-4.355, 3.017, 14.674], [-11.35, -0.929, 14.672], [-11.35, 1.678, 14.699], [-4.355, 5.607, 14.708], [-1.193, 0.358, 16.602], [-8.227, 1.68, 16.686], [-1.165, 2.974, 16.671], [-8.229, -0.93, 16.691], [-1.17, 5.628, 16.671], [-3.506, 1.668, 16.684], [-8.224, 4.302, 16.701], [-3.491, -0.926, 16.706], [-5.908, 5.613, 16.728], [-10.621, -2.255, 16.72], [-5.882, 3.003, 16.735], [-5.849, 0.367, 16.731], [-10.584, 3.006, 16.732], [-3.492, 4.3, 16.737], [-10.549, 0.369, 16.756], [-11.415, -3.56, 18.864], [-11.398, -0.937, 18.877], [-1.953, 1.676, 18.84], [-4.305, 0.371, 18.869], [-6.68, -0.935, 18.887], [-9.034, -2.248, 18.866], [-11.4, 1.682, 18.869], [-1.94, 4.302, 18.869], [-4.312, 2.989, 18.874], [-6.679, 1.682, 18.881], [-9.019, 0.373, 18.887], [-1.95, 6.926, 18.851], [-4.318, 5.618, 18.865], [-6.678, 4.303, 18.894], [-9.026, 2.994, 18.876], [-1.158, 0.372, 21.011], [-1.156, 2.989, 21.013], [-3.504, 1.681, 21.01], [-5.865, 0.372, 21.022], [-8.228, -0.94, 21.02], [-10.588, -2.25, 21.008], [-1.154, 5.613, 21.015], [-3.507, 4.303, 21.007], [-5.867, 2.99, 21.021], [-8.226, 1.683, 21.021], [-10.584, 0.372, 21.017], [-3.506, -0.938, 21.011], [-5.867, 5.615, 21.021], [-8.232, 4.304, 21.018], [-10.588, 2.993, 21.008], [-11.392, -3.559, 23.158], [-11.388, -0.938, 23.165], [-1.956, 1.682, 23.164], [-4.309, 0.372, 23.169], [-6.674, -0.936, 23.17], [-9.032, -2.245, 23.168], [-11.388, 1.681, 23.165], [-1.95, 4.302, 23.167], [-4.309, 2.988, 23.163], [-6.673, 1.679, 23.17], [-9.028, 0.372, 23.172], [-1.956, 6.922, 23.164], [-4.31, 5.616, 23.163], [-6.67, 4.302, 23.162], [-9.032, 2.988, 23.167], [-1.162, 0.371, 25.306], [-1.149, 2.983, 25.318], [-3.5, 1.674, 25.32], [-5.854, 0.371, 25.322], [-8.225, -0.928, 25.326], [-10.584, -2.251, 25.306], [-1.149, 5.62, 25.318], [-3.51, 4.302, 25.288], [-5.865, 2.984, 25.302], [-8.225, 1.671, 25.326], [-10.566, 0.371, 25.317], [-3.5, -0.933, 25.32], [-5.865, 5.619, 25.302], [-8.236, 4.302, 25.283], [-10.584, 2.993, 25.305]]}, "structure_relaxed_in_r2scan": {"lattice_angstrom": [[0.0, 7.861, 0.0], [-11.791, -3.931, 0.0], [-3.935, 2.376, 43.954]], "species": ["Ru", "Ru", "Ru", "Ru", "Ru", "Ru", "Ru", "Ru", "Ru", "Ru", "Ru", "Ru", "Ru", "Ru", "Ru", "Ru", "Ru", "Ru", "Ru", "Ru", "Ru", "Ru", "Ru", "Ru", "Ru", "Ru", "Ru", "Ru", "Ru", "Ru", "P", "P", "P", "P", "P", "P", "Ga", "Ga", "Ga", "Ga", "Ga", "Ga", "As", "As", "As", "As", "As", "As", "Ga", "Ga", "Ga", "Ga", "Ga", "Ga", "P", "P", "P", "P", "P", "P", "Ga", "Ga", "Ga", "Ga", "Ga", "Ga", "As", "As", "As", "As", "As", "As", "Ga", "Ga", "Ga", "Ga", "Ga", "Ga", "P", "P", "P", "P", "P", "P", "Ga", "Ga", "Ga", "Ga", "Ga", "Ga", "As", "As", "As", "As", "As", "As", "Ga", "Ga", "Ga", "Ga", "Ga", "Ga", "P", "P", "P", "P", "P", "P", "Ga", "Ga", "Ga", "Ga", "Ga", "Ga", "As", "As", "As", "As", "As", "As", "Ga", "Ga", "Ga", "Ga", "Ga", "Ga", "P", "P", "P", "P", "P", "P", "Ga", "Ga", "Ga", "Ga", "Ga", "Ga", "As", "As", "As", "As", "As", "As", "Ru", "Ru", "Ru", "Ru", "Ru", "Ru", "Ru", "Ru", "Ru", "Ru", "Ru", "Ru", "Ru", "Ru", "Ru", "Ru", "Ru", "Ru", "Ru", "Ru", "Ru", "Ru", "Ru", "Ru", "Ru", "Ru", "Ru", "Ru", "Ru", "Ru", "Ru", "Ru", "Ru", "Ru", "Ru", "Ru", "Ru", "Ru", "Ru", "Ru", "Ru", "Ru", "Ru", "Ru", "Ru", "Ru", "Ru", "Ru", "Ru", "Ru", "Ru", "Ru", "Ru", "Ru", "Ru", "Ru", "Ru", "Ru", "Ru", "Ru", "Ru", "Ru", "Ru", "Ru", "Ru", "Ru", "Ru", "Ru", "Ru", "Ru", "Ru", "Ru", "Ru", "Ru", "Ru", "Ru", "Ru", "Ru", "Ru", "Ru", "Ru", "Ru", "Ru", "Ru", "Ru", "Ru", "Ru", "Ru", "Ru", "Ru"], "cartesian_positions_angstrom": [[-2.773, 1.968, -16.56], [-7.503, 1.966, -16.528], [-9.817, -1.96, -16.505], [-7.449, -0.658, -16.516], [-7.449, 4.588, -16.52], [-0.376, 3.28, -16.506], [-0.38, 0.656, -16.505], [-5.098, 3.284, -16.481], [-5.104, 0.656, -16.478], [-2.744, 4.598, -16.498], [-2.742, -0.668, -16.496], [-9.819, 0.668, -16.466], [-9.818, 3.268, -16.473], [-0.396, 5.897, -16.423], [-5.087, 5.901, -16.389], [-1.919, 3.235, -14.472], [-1.926, 0.691, -14.471], [-6.631, 3.251, -14.461], [-6.634, 0.679, -14.455], [-11.361, -1.966, -14.455], [-4.278, 1.968, -14.451], [-8.993, -0.712, -14.424], [-8.995, 4.637, -14.427], [-11.37, 3.31, -14.358], [-11.372, 0.615, -14.355], [-4.273, -0.603, -14.334], [-4.274, 4.541, -14.339], [-1.908, 5.891, -14.145], [-9.008, 1.956, -14.154], [-6.602, -1.963, -14.142], [-9.725, 0.361, -12.552], [-9.724, 3.567, -12.555], [-6.007, 4.27, -12.527], [-5.998, -0.345, -12.524], [-1.969, -0.346, -12.467], [-1.975, 4.271, -12.466], [-11.758, 0.111, -11.232], [-11.753, 3.828, -11.234], [-3.971, -0.11, -11.229], [-3.978, 4.036, -11.232], [-7.874, -0.006, -11.089], [-7.878, 3.933, -11.088], [-11.761, -1.962, -9.887], [-3.952, 1.964, -9.888], [-11.758, 1.97, -9.667], [-7.911, -1.967, -9.664], [-7.816, 1.964, -9.672], [-3.96, 5.893, -9.666], [-1.963, 1.966, -8.419], [-5.828, 1.966, -8.3], [-9.894, -1.965, -8.293], [-1.963, 5.896, -8.268], [-9.8, 1.965, -8.253], [-5.919, -1.965, -8.254], [-9.832, -0.009, -6.941], [-9.832, 3.94, -6.941], [-5.89, 0.011, -6.943], [-5.889, 3.921, -6.943], [-1.964, 0.03, -6.98], [-1.964, 3.9, -6.98], [-7.861, 0.0, -5.61], [-7.861, 3.931, -5.61], [-3.93, 0.0, -5.61], [-3.93, 3.931, -5.61], [0.0, 0.0, -5.61], [0.0, 3.931, -5.61], [-7.861, 1.965, -4.171], [-7.861, -1.965, -4.171], [-3.93, 1.965, -4.171], [-3.93, 5.896, -4.171], [-11.791, -1.965, -4.171], [-11.791, 1.965, -4.171], [-9.826, 1.965, -2.731], [-9.826, -1.965, -2.731], [-5.896, 1.965, -2.731], [-5.896, 5.896, -2.731], [-1.965, 1.965, -2.731], [-1.965, 5.896, -2.731], [-9.826, 0.0, -1.39], [-9.826, 3.931, -1.39], [-5.896, 0.0, -1.39], [-5.896, 3.931, -1.39], [-1.965, 0.0, -1.39], [-1.965, 3.931, -1.39], [-7.861, 0.0, -0.048], [-7.861, 3.931, -0.048], [-3.93, 0.0, -0.048], [-3.93, 3.931, -0.048], [0.0, 0.0, -0.048], [0.0, 3.931, -0.048], [-7.861, 1.965, 1.39], [-7.861, -1.965, 1.39], [-3.93, 1.965, 1.39], [-3.93, 5.896, 1.39], [-11.791, -1.965, 1.39], [-11.791, 1.965, 1.39], [-9.826, 1.965, 2.83], [-9.826, -1.965, 2.83], [-5.896, 1.965, 2.83], [-5.896, 5.896, 2.83], [-1.965, 1.965, 2.83], [-1.965, 5.896, 2.83], [-9.826, 0.0, 4.172], [-9.826, 3.931, 4.172], [-5.896, 0.0, 4.172], [-5.896, 3.931, 4.172], [-1.965, 0.0, 4.172], [-1.965, 3.931, 4.172], [-7.861, 0.0, 5.513], [-7.861, 3.931, 5.513], [-3.93, 0.0, 5.513], [-3.93, 3.931, 5.513], [0.0, 0.0, 5.513], [0.0, 3.931, 5.513], [-7.86, 1.96, 6.978], [-7.858, -1.967, 6.979], [-3.956, 1.958, 6.929], [-3.948, 5.895, 6.952], [-11.762, -1.972, 6.929], [-11.771, 1.964, 6.952], [-1.963, 1.943, 8.296], [-1.964, 5.889, 8.354], [-9.833, -1.974, 8.422], [-5.886, 1.948, 8.422], [-9.827, 1.947, 8.436], [-5.891, 5.876, 8.438], [-1.962, 3.879, 9.621], [-1.962, 0.019, 9.653], [-9.808, 3.924, 9.782], [-5.908, -0.011, 9.792], [-9.87, -0.025, 9.804], [-5.848, 3.898, 9.795], [-11.82, -3.929, 11.041], [-3.888, -0.003, 11.05], [-0.112, 3.899, 11.09], [-3.82, 3.883, 11.081], [-7.895, -0.057, 11.155], [-7.82, 3.868, 11.142], [-0.477, 5.93, 12.485], [-3.448, 5.908, 12.482], [-0.264, 1.909, 12.591], [-7.732, -2.035, 12.618], [-3.672, 1.903, 12.604], [-8.009, 1.908, 12.622], [-1.955, 6.923, 14.506], [-1.945, 1.748, 14.381], [-9.032, 0.429, 14.628], [-4.323, 0.417, 14.616], [-11.368, -3.507, 14.632], [-6.669, 4.362, 14.649], [-9.049, 3.033, 14.632], [-6.665, -0.907, 14.647], [-9.043, -2.199, 14.642], [-6.668, 1.732, 14.641], [-1.977, 4.339, 14.647], [-4.342, 3.059, 14.661], [-11.358, -0.888, 14.668], [-11.37, 1.719, 14.676], [-4.342, 5.65, 14.676], [-1.166, 0.405, 16.657], [-8.218, 1.724, 16.702], [-1.162, 3.028, 16.687], [-8.228, -0.894, 16.704], [-1.152, 5.651, 16.696], [-3.51, 1.716, 16.71], [-8.23, 4.34, 16.705], [-3.5, -0.891, 16.702], [-5.882, 5.651, 16.732], [-10.608, -2.214, 16.725], [-5.863, 3.038, 16.735], [-5.847, 0.408, 16.724], [-10.58, 3.039, 16.739], [-3.492, 4.337, 16.722], [-10.559, 0.409, 16.747], [-11.399, -3.517, 18.855], [-11.398, -0.895, 18.855], [-1.96, 1.723, 18.831], [-4.314, 0.412, 18.858], [-6.679, -0.891, 18.853], [-9.038, -2.205, 18.855], [-11.396, 1.725, 18.855], [-1.953, 4.347, 18.879], [-4.313, 3.032, 18.858], [-6.679, 1.723, 18.85], [-9.028, 0.417, 18.858], [-1.958, 6.969, 18.849], [-4.316, 5.657, 18.851], [-6.679, 4.348, 18.866], [-9.032, 3.037, 18.858], [-1.156, 0.407, 21.028], [-1.153, 3.026, 21.016], [-3.508, 1.721, 21.016], [-5.866, 0.407, 21.031], [-8.228, -0.904, 21.02], [-10.589, -2.21, 21.017], [-1.152, 5.651, 21.016], [-3.514, 4.338, 21.0], [-5.868, 3.026, 21.022], [-8.228, 1.72, 21.021], [-10.581, 0.408, 21.033], [-3.508, -0.903, 21.008], [-5.868, 5.651, 21.022], [-8.227, 4.338, 21.018], [-10.584, 3.027, 21.023], [-11.404, -3.52, 23.165], [-11.4, -0.9, 23.163], [-1.965, 1.719, 23.138], [-4.322, 0.411, 23.177], [-6.683, -0.899, 23.149], [-9.039, -2.208, 23.165], [-11.401, 1.719, 23.161], [-1.967, 4.342, 23.181], [-4.321, 3.028, 23.168], [-6.685, 1.718, 23.149], [-9.038, 0.41, 23.175], [-1.965, 6.962, 23.147], [-4.318, 5.653, 23.167], [-6.68, 4.341, 23.155], [-9.043, 3.03, 23.168], [-1.161, 0.404, 25.339], [-1.158, 3.025, 25.328], [-3.52, 1.709, 25.319], [-5.865, 0.403, 25.334], [-8.235, -0.893, 25.319], [-10.599, -2.214, 25.304], [-1.158, 5.652, 25.33], [-3.521, 4.335, 25.308], [-5.877, 3.021, 25.319], [-8.236, 1.711, 25.322], [-10.58, 0.405, 25.34], [-3.517, -0.894, 25.316], [-5.877, 5.653, 25.316], [-8.24, 4.337, 25.302], [-10.594, 3.029, 25.307]]}}], "notes_on_the_results": {"why_null": "Values of interface_energy_J_per_m2 and interface_energy_with_no_reservoir_J_per_m2 that aren't known to be sound are left out.", "notes": ["in cells 2 and 3 the two interfaces together are rich in the semiconductor's anions, as the search could choose among a face's endings and add atoms; a real contact with fewer to draw on could have another barrier", "in 1 of its 3 cells the two crystals have mixed, so the interface isn't abrupt: the barrier there is that of the mixed layer found, and not of the contact's own crystal and face, and the interface energy includes the heat of that reaction, as far as this thin cell and short search let it go", "the search could add or remove atoms at the chemical potentials given, as if from a reservoir", "along (001) this ordered alloy is a stack of pure planes, and the search tried only three of each face's four endings, so which parent compound's layer meets the contact, and a surplus of up to a plane, may come from that limit or from only a slight preference"]}, "run_times": ["structure search with the learned potential PET-MAD, 5 runs (99 to 234 atoms): 384 to 1,228 s each on 16 vCPUs (AMD EPYC, Intel Xeon).", "r²SCAN relaxation in our DFT code, 2 runs (182 to 234 atoms): 256 to 740 s each on 60 vCPUs (AMD EPYC).", "r²SCAN single point in our DFT code (182 atoms): 465 s on 60 vCPUs (AMD EPYC).", "r²SCAN relaxation in our DFT code (99 atoms): 265 s on 16 vCPUs (Intel Xeon).", "r²SCAN single point in our DFT code (99 atoms): 236 s on 16 vCPUs (Intel Xeon).", "r²SCAN single point in our DFT code (234 atoms): 176 s on 60 vCPUs (AMD EPYC)."]}